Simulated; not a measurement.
{"title": "Diffusion of Pt through TiSi₂, by Si vacancies", "series": ["Guests in TiSi₂, on the Si site", "Pt in silicides, on a non-metal's site"], "method": "Plane-wave PAW DFT in our DFT code, in a neutral periodic cell of the ideal crystal, of fixed size, at 0 K, with no zero-point energy or spin–orbit coupling. The learned potential PET-OMat-S 1.0 proposed starting structures, and gives none of the values. r²SCAN relaxed them with quicker settings: a 2×2×2 k-mesh, a smearing of 0.2 eV, coarser grids, larger cores for a host's late metals, and plane waves that fade out around 390 eV. r²SCAN's energies are single points at those structures, on a 6×6×5 mesh (interpolated from a coarser one) with that cutoff at 570 eV and a search for lower electronic and magnetic states, and are extrapolated from a smearing of 0.1 eV to none. PBEsol, RPBE and optB86b-vdW gave single points on the coarse mesh, with spin only where r²SCAN has moments and with those structures stretched to each one's own lattice, and take r²SCAN's correction for the mesh.", "search": "The potential found 27 forms and tried 72 paths between them. r²SCAN then made 19 relaxations, screened the saddles that could matter by single points, and made 13 climbing-image elastic bands, from bent starts. No saddle's vibrations were calculated. The search allows one vacancy, within 5.5 Å of the guest, and at most one host atom on a wrong site, so it leaves out clusters of vacancies. This is diffusion through the perfect lattice, while in a real film grain boundaries are often much faster.", "definitions": "The migration barrier is the highest saddle of the lowest path found on which the guest can travel without end, over the defect's lowest form. The pair has to travel as a whole, so the vacancy must also get round the guest, or leave it and come back. A binding energy is positive where the two attract. The activation energies are the highest saddle over the lone guest on its site, with and without the cost of making the vacancy, and hold at low temperature while few guests are paired. But where a vacancy costs less than the binding energy, most guests on these sites are paired in equilibrium, so the one with equilibrium vacancies counts from the pair, and equals the migration barrier. Clusters aren't allowed for. A guest that prefers another sort of site has to pay that difference too. A removed host atom goes to a reservoir at either of two limits. Each is where the host meets that pure element (hexagonal close-packed Ti; diamond-cubic Si) or, if that comes first, where the other element's vacancies cost nothing. Each method has its own limits, which are named as in r²SCAN. These are outer bounds, which ignore antisites, the host's other compounds and any that the guest would form. A relaxation volume is by how much the defect would swell the crystal at a fixed shape (which the bulk modulus also assumes), and directions are on the conventional cell's three axes.", "known_errors": "Against measurements, the main method's activation energies with equilibrium vacancies, taken at a pure element's chemical potential or midway between the two and not at these records' narrower limits, were 51% off on average (2.25 eV, and at worst 101% too high, for Mo in MoSi₂) for 10 cases in TiC, ZrC, NbC, NiAl, MoSi₂, TiSi₂, CoSi₂ and TiN, and 9 were too high. That misses our mark for the values. The other functionals erred alike. The cell's size and the search's limits explain a part. The rest, which wasn't tested, is probably that real samples are off stoichiometry, and diffuse by clusters of defects or along boundaries. So diffusion in a real film may be many decades faster. The barrier wasn't checked apart from the other terms. In tests, a final mesh 1.6 times as dense moved 9 barriers by 0.01 eV on average (0.4% of their size, and 0.03 eV at most), and 21 vacancies' formation energies by 0.03 eV on average (1.4% of their size, and 0.13 eV at most). Cells of twice the size moved 14 barriers by 0.09 eV on average (3.0% of their size, and 0.39 eV at most), and 12 vacancies' formation energies by 0.07 eV on average (2.3% of their size, and 0.29 eV at most). VASP in our DFT code's place moved 7 barriers by 0.01 eV on average (0.3% of their size, and 0.02 eV at most), and 4 vacancies' formation energies by 0.01 eV on average (0.3% of their size, and 0.02 eV at most). The search can miss a lower path or form. Of 53 routes that a test searched again, twice as hard and with other potentials, 4 ended with a saddle or a resting form over 0.1 eV lower, and 2 with one that much higher, by up to 23% of the barrier. Binding energies are less sure in proportion. The denser mesh moved 7 of them by 0.03 eV on average (9% of their size, and 0.06 eV at most), and the larger cells moved 10 by 0.04 eV (10%, and 0.14 eV at most).", "doubts": ["Some of these results are doubtful; see the notes after them."], "host": {"name": "TiSi₂", "structure": "the C54 phase", "space_group": "Fddd (70)", "r²SCAN lattice constants, Å": [4.779, 8.227, 8.523], "r²SCAN bulk modulus, GPa": 151, "supercell": "96 sites, at least 11.85 Å from their images", "formation energy, eV per atom": {"r²SCAN": -0.53, "PBEsol": -0.67, "RPBE": -0.52, "optB86b-vdW": -0.55}, "r²SCAN mean Bader charges, e": {"Ti": 1.25, "Si": -0.62}, "r²SCAN chemical potentials, in eV from the pure elements'": {"Ti-rich": {"Ti": 0.0, "Si": -0.79}, "Si-rich": {"Ti": -1.59, "Si": 0.0}}}, "values": {"migration barrier, eV": {"r²SCAN": 1.27, "PBEsol": 1.22, "RPBE": 1.16, "optB86b-vdW": 1.13}, "vacancy's formation energy, eV": {"against pure Si": {"r²SCAN": 2.46, "PBEsol": 2.91, "RPBE": 2.34, "optB86b-vdW": 2.54}, "Ti-rich": {"r²SCAN": 1.67, "PBEsol": 1.91, "RPBE": 1.56, "optB86b-vdW": 1.72}, "Si-rich": {"r²SCAN": 2.46, "PBEsol": 2.91, "RPBE": 2.34, "optB86b-vdW": 2.54}}, "activation energy with equilibrium vacancies, eV": {"Ti-rich": {"r²SCAN": 1.9, "PBEsol": 2.18, "RPBE": 1.8, "optB86b-vdW": 1.94}, "Si-rich": {"r²SCAN": 2.69, "PBEsol": 3.18, "RPBE": 2.58, "optB86b-vdW": 2.76}}, "binding energy of the lowest pair, eV": {"r²SCAN": 1.05, "PBEsol": 0.95, "RPBE": 0.92, "optB86b-vdW": 0.91}, "activation energy at a fixed concentration of vacancies, eV": {"r²SCAN": 0.23, "PBEsol": 0.27, "RPBE": 0.24, "optB86b-vdW": 0.22}, "r²SCAN binding energy of a pair 5.48 Å apart, partly with the quicker settings, eV": 0.14, "the path's highest hop that moves the guest": {"in which": "the guest moves 1.39 Å", "its top over the lowest pair, eV": {"r²SCAN": 0.85, "PBEsol": 0.84, "RPBE": 0.8, "optB86b-vdW": 0.77}}, "directions": "That barrier is for travel along [1 -1 0] or any equivalent. A vacancy that goes further than 5.5 Å from the guest wasn't tried, and might open more directions at that barrier.", "migration barrier in all three dimensions (an upper bound), eV": {"r²SCAN": 1.34, "PBEsol": 1.3, "RPBE": 1.24, "optB86b-vdW": 1.22}, "agreement": "r²SCAN, PBEsol, RPBE and optB86b-vdW put the migration barrier from 1.13 to 1.27 eV, a spread of 11% of r²SCAN's value."}, "rates": {"about": "Each is log₁₀ of a rate in s⁻¹, as ν exp(−E/kT) with that functional's energy. ν is 3.8 THz, the frequency in a sine-shaped well of the limiting hop's r²SCAN height, length and mass. That leaves out the entropy and the number of equivalent hops, which can add two or more decades, and an error of 0.1 eV is 0.75 decades at 400 °C.", "one pair's passages over the highest saddle": {"100 °C": {"r²SCAN": -4.6, "PBEsol": -3.9, "RPBE": -3.1, "optB86b-vdW": -2.7}, "400 °C": {"r²SCAN": 3.1, "PBEsol": 3.4, "RPBE": 3.9, "optB86b-vdW": 4.1}, "800 °C": {"r²SCAN": 6.6, "PBEsol": 6.8, "RPBE": 7.1, "optB86b-vdW": 7.3}}}, "the lowest form, in r²SCAN": {"form": "The guest lies off the sites, 1.33 Å from the nearest. Empty sites: Si (1.3 Å from the guest), Si (1.3 Å from the guest).", "guest's nearest atoms' distances, Å": {"Si": [2.5, 2.5, 2.5, 2.5], "Ti": [2.56, 2.57, 3.13, 3.13, 3.13, 3.14]}, "guest's Bader charge, e": -1.55, "guest's Bader volume, Å³": 23.3, "guest's moment, μB": 0.0, "relaxation volume, Å³": 2.4, "atoms around the guest (x y z from it, Å)": "Si 1.18 0.72 2.08; Si -1.18 0.72 -2.08; Si -1.18 -0.73 2.08; Si 1.18 -0.73 -2.08; Ti 2.56 0.00 0.00; Ti -2.57 0.00 0.00; Ti -1.18 2.01 2.10; Ti 1.18 2.01 -2.10; Ti 1.18 -2.01 2.10; Ti -1.18 -2.01 -2.10"}, "the highest saddle, in r²SCAN": {"on a hop in which": "an atom of Si moves 2.7 Å", "that atom's nearest atoms' distances, Å": {"Ti": [2.45, 2.49], "Pt": [2.56], "Si": [2.63, 2.64, 2.7]}, "guest's nearest atoms' distances, Å": {"Si": [2.52, 2.56, 2.59, 2.66, 2.74, 3.22, 3.27], "Ti": [2.58, 2.62, 2.73, 2.79, 2.84]}, "guest's Bader charge, e": -1.58, "guest's Bader volume, Å³": 21.1, "guest's moment, μB": 0.0, "relaxation volume, Å³": 6.4, "atoms around the guest (x y z from it, Å)": "Si 1.16 0.70 -2.12; Si 1.71 -1.63 -0.99; Ti -1.29 -0.66 -2.14; Si -1.19 0.69 2.19; Ti 1.17 -0.67 2.25; Si -0.06 2.66 0.09; Ti 2.34 1.40 0.07; Si -2.40 -1.32 0.11; Ti -0.15 -2.78 0.18; Ti -2.45 1.43 0.08; Si -1.25 2.15 -2.06; Si -1.29 -1.98 2.26; Si 1.14 2.14 2.22"}, "path": {"about": "Energies here are r²SCAN's with the quicker settings, over form A, which is the lowest with the final ones. These hops can be repeated without end, and each round advances the guest by 2.38 Å along [1 -1 0] on average.", "forms": {"A": {"energy, eV": 0.0, "form": "The guest lies off the sites, 1.33 Å from the nearest. Empty sites: Si (1.3 Å from the guest), Si (1.3 Å from the guest)."}, "B": {"energy, eV": 0.42, "form": "The guest is on a site of Si, 0.26 Å from its centre. Empty site: Si (2.3 Å from the guest)."}, "C": {"energy, eV": 0.57, "form": "The guest is on a site of Si, 0.16 Å from its centre. Empty site: Si (3.0 Å from the guest)."}, "D": {"energy, eV": 0.58, "form": "The guest is on a site of Si, 0.12 Å from its centre. Empty site: Si (2.7 Å from the guest)."}, "E": {"energy, eV": 0.66, "form": "The guest lies off the sites, 1.49 Å from the nearest. Empty sites: Si (1.5 Å from the guest), Si (1.5 Å from the guest)."}}, "hops": [{"from": "B", "to": "C", "in which": "an atom of Si moves 2.72 Å", "top, eV": 0.83}, {"from": "C", "to": "D", "in which": "an atom of Si moves 2.7 Å", "top, eV": 1.17}, {"from": "D", "to": "E", "in which": "the guest moves 1.39 Å", "top, eV": 0.8}, {"from": "E", "to": "D", "in which": "the guest moves 1.39 Å", "top, eV": 0.8}, {"from": "D", "to": "C", "in which": "an atom of Si moves 2.7 Å", "top, eV": 1.17}, {"from": "C", "to": "B", "in which": "an atom of Si moves 2.72 Å", "top, eV": 0.83}, {"from": "B", "to": "B", "in which": "the guest moves 2.06 Å", "top, eV": 0.52}]}, "notes_on_the_results": {"doubts": ["A host atom's hop limits the path, and atoms can take wrong sites well under its top. Cycles with two host atoms on wrong sites weren't tried, so the barrier is an upper bound."]}, "run_times": ["r²SCAN relaxation of the perfect supercell, in our DFT code (96 atoms): 31 s on 16 vCPUs (AMD EPYC).", "r²SCAN single points at the full cutoff, on the fine mesh with a search for lower electronic states, and on the coarse mesh, in our DFT code, 8 runs (95 to 96 atoms): 459 to 969 s each on 16 vCPUs (AMD EPYC).", "single points in PBEsol, RPBE, optB86b-vdW, in our DFT code, 4 runs (95 to 96 atoms): 153 to 566 s each on 8 vCPUs (AMD EPYC, Intel Xeon).", "relaxations of a reference crystal or molecule in each functional, in our DFT code, 8 runs (1 to 8 atoms): 11 to 185 s each on 8 vCPUs (AMD EPYC, Intel Xeon).", "a search for forms and paths with the learned potential PET-OMat-S 1.0, which only proposes structures (95 atoms): 377 s on 8 vCPUs (AMD EPYC).", "a stretch of the search for the lowest path, which is many r²SCAN relaxations and elastic bands, in our DFT code, 2 runs (95 atoms): 872 to 2,870 s each on 16 vCPUs (AMD EPYC, Intel Xeon).", "a search for single sites' forms with the learned potential PET-OMat-S 1.0, which only proposes structures, 2 runs (95 to 96 atoms): 40 to 204 s each on 4 vCPUs (AMD EPYC).", "r²SCAN relaxations of one site, in our DFT code, 2 runs (95 to 96 atoms): 50 to 213 s each on 8 vCPUs (AMD EPYC)."]}